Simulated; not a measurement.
{"material": "amorphous Mg₁O₀.₇₃N₀.₁₈ on GaN", "family": "amorphous insulators on GaN and silicon carbide", "design": {"channel": "GaN", "host": "Mg", "guest": null, "share": 0.3, "nitrogen": 0.2}, "what": "one cell of amorphous Mg₁O₀.₇₃N₀.₁₈", "formula": "Mg71N12O53", "method": "Quenched from the melt with the learned potential PET-MAD, which also gave the vibrations, and relaxed with its cell in r²SCAN (our DFT code). The gap with vibrations is from one snapshot, so its difference from the gap at rest is noisy. A gap is at Γ. It passes over one filled level for every 20 anions, and up to as many empty ones that are spread over fewer than ten atoms. The optical permittivity is from r²SCAN in VASP.", "check_against_measurements": {"summary": "Barriers for holes were compared with 18 photoemission values from three groups, mostly of simple oxides on GaN. A change of insulator within one group's values was 0.63 eV off, against 1.03 eV for predicting no change, but among the metal oxides alone it was hardly better than predicting no change. Barriers for electrons failed the same check (1.6 eV off, no better than no change), and oxynitrides, the interface's own dipole and the other properties are unchecked.", "properties": {"barrier for holes": {"bar": "missed, with an error in a change of 0.63 eV, where 0.5 was allowed and predicting no change gives 1.03", "least_change_taken_as_resolved": "0.65 eV"}}, "failed": {"barrier for electrons": "an error in a change of 1.63 eV, against a bar of 0.50 and 1.60 for predicting no change"}}, "known_limit": "Against 12 measured cases on GaN and SiC, ten of this method's conduction edges were within about 0.8 eV, as often high as low. MgO's was about 3 eV too low, and that of an oxide of Al and Ti 1.5 eV too high. So a change in the barrier for electrons between insulators was no better than predicting none.", "caveats": ["By our own rule, a cell is partly crystallised if its cations' strongest Bragg peak is over half a perfect crystal's. Glassy ones have 0.15 to 0.4 of it, and some lie between.", "The hybrid's gaps of these glasses can miss those of real films by about 2 eV either way. Silica's is 9.9 eV against a measured 8.9 (Afanas'ev and Stesmans, 2000), and MgO's barriers on GaN are 2.3 eV for holes and 0.1 for electrons, against a measured 1.2 and 2.8 (Supardan and colleagues, 2019)."], "quench_ps": 14.1, "partly_crystallised": false, "density_g_cm3": 2.885, "optical_permittivity_zz": 3.376, "gap_ev": {"r2scan": 2.359, "hse06": 3.063, "dielectric_dependent_pbe0": 4.152, "dielectric_dependent_pbe0_with_vibrations": 4.073}, "cations": {"Mg": {"anions_around": 4.352, "median_bond_angstrom": 2.044}}, "largest_force_left_ev_angstrom": 0.01, "structure_from_learned_potential": {"lattice_angstrom": [[11.656, 0.0, 0.0], [0.0, 11.656, 0.0], [0.0, 0.0, 11.656]], "sites_fractional": [["O", 0.3095, 0.8467, 0.6192], ["Mg", 0.7665, 0.8048, 0.5092], ["O", 0.979, 0.2198, 0.5497], ["O", 0.0086, 0.9831, 0.4468], ["Mg", 0.3867, 0.4667, 0.195], ["O", 0.1716, 0.3933, 0.6992], ["Mg", 0.188, 0.8592, 0.1291], ["Mg", 0.0692, 0.1365, 0.3955], ["Mg", 0.86, 0.3606, 0.7782], ["O", 0.1933, 0.6918, 0.0913], ["Mg", 0.3714, 0.9875, 0.3409], ["N", 0.6363, 0.997, 0.8883], ["O", 0.4973, 0.8903, 0.4118], ["O", 0.6838, 0.4965, 0.1102], ["Mg", 0.0723, 0.5032, 0.6147], ["O", 0.1755, 0.6275, 0.632], ["Mg", 0.6506, 0.2089, 0.8669], ["Mg", 0.7969, 0.2683, 0.3422], ["Mg", 0.6707, 0.4378, 0.2701], ["O", 0.0483, 0.8837, 0.2257], ["Mg", 0.7025, 0.5117, 0.9256], ["O", 0.4919, 0.2084, 0.7983], ["Mg", 0.6799, 0.1254, 0.6174], ["Mg", 0.4104, 0.4948, 0.4194], ["Mg", 0.1413, 0.7649, 0.7162], ["O", 0.7534, 0.2314, 0.7299], ["Mg", 0.3162, 0.9544, 0.967], ["O", 0.8524, 0.433, 0.9349], ["Mg", 0.8972, 0.1304, 0.7394], ["O", 0.3063, 0.8547, 0.2485], ["O", 0.7605, 0.8849, 0.3531], ["N", 0.7584, 0.4116, 0.4382], ["Mg", 0.7087, 0.8848, 0.1808], ["Mg", 0.9878, 0.2515, 0.2006], ["O", 0.9842, 0.1435, 0.0677], ["Mg", 0.4777, 0.8676, 0.581], ["Mg", 0.5824, 0.8274, 0.9186], ["Mg", 0.255, 0.6721, 0.2569], ["Mg", 0.7681, 0.1353, 0.1754], ["Mg", 0.6036, 0.3135, 0.4561], ["Mg", 0.9195, 0.2757, 0.9836], ["Mg", 0.9989, 0.9822, 0.0937], ["O", 0.599, 0.7545, 0.2029], ["Mg", 0.4473, 0.8552, 0.1488], ["Mg", 0.6553, 0.6815, 0.7565], ["Mg", 0.8662, 0.1019, 0.4781], ["O", 0.402, 0.0229, 0.098], ["Mg", 0.3283, 0.1778, 0.8116], ["O", 0.208, 0.4902, 0.2168], ["O", 0.1313, 0.5256, 0.9074], ["N", 0.8937, 0.6406, 0.2783], ["Mg", 0.9724, 0.9154, 0.5903], ["Mg", 0.847, 0.7515, 0.9543], ["O", 0.2744, 0.1713, 0.6453], ["O", 0.8867, 0.9954, 0.8372], ["Mg", 0.5076, 0.2435, 0.2438], ["O", 0.3475, 0.997, 0.8072], ["Mg", 0.9638, 0.5535, 0.8671], ["Mg", 0.3709, 0.8152, 0.7961], ["Mg", 0.6607, 0.3247, 0.0635], ["Mg", 0.7579, 0.9285, 0.7529], ["Mg", 0.9119, 0.9525, 0.3111], ["O", 0.9334, 0.761, 0.5353], ["Mg", 0.558, 0.0673, 0.047], ["O", 0.6972, 0.1606, 0.4563], ["O", 0.2881, 0.379, 0.4538], ["O", 0.4069, 0.6082, 0.2861], ["O", 0.1265, 0.2669, 0.2974], ["Mg", 0.291, 0.2249, 0.3551], ["O", 0.6655, 0.6771, 0.4502], ["Mg", 0.6144, 0.0202, 0.3732], ["O", 0.5171, 0.4009, 0.3281], ["Mg", 0.1026, 0.2435, 0.6709], ["Mg", 0.2387, 0.5428, 0.7719], ["O", 0.515, 0.2358, 0.0549], ["N", 0.6837, 0.6833, 0.9282], ["N", 0.0064, 0.2399, 0.8245], ["Mg", 0.7403, 0.7082, 0.3063], ["O", 0.4291, 0.5205, 0.0381], ["Mg", 0.1127, 0.7047, 0.9407], ["O", 0.3929, 0.4691, 0.7459], ["Mg", 0.8935, 0.4868, 0.3451], ["O", 0.5116, 0.7646, 0.724], ["O", 0.6204, 0.5337, 0.6825], ["N", 0.4254, 0.8074, 0.9834], ["O", 0.9608, 0.6308, 0.0373], ["O", 0.2262, 0.0589, 0.3869], ["N", 0.8964, 0.131, 0.3022], ["Mg", 0.4441, 0.3701, 0.9465], ["O", 0.6107, 0.3778, 0.8952], ["Mg", 0.2455, 0.9965, 0.6639], ["O", 0.8757, 0.3784, 0.2222], ["Mg", 0.5089, 0.7176, 0.3743], ["N", 0.9867, 0.7377, 0.8238], ["Mg", 0.5468, 0.3797, 0.7286], ["Mg", 0.8618, 0.5085, 0.1114], ["Mg", 0.5763, 0.6325, 0.0778], ["O", 0.7573, 0.1892, 0.0082], ["O", 0.0968, 0.9321, 0.6978], ["O", 0.2545, 0.7054, 0.8391], ["Mg", 0.5081, 0.0396, 0.7824], ["O", 0.4542, 0.1408, 0.3786], ["O", 0.6329, 0.0302, 0.1944], ["O", 0.4196, 0.6354, 0.5126], ["O", 0.7558, 0.7815, 0.6764], ["O", 0.6736, 0.2698, 0.2274], ["Mg", 0.2701, 0.7087, 0.5227], ["Mg", 0.1527, 0.4219, 0.3646], ["Mg", 0.7108, 0.5426, 0.543], ["O", 0.023, 0.4858, 0.4525], ["Mg", 0.7943, 0.0194, 0.9687], ["O", 0.1653, 0.7293, 0.393], ["Mg", 0.1305, 0.3572, 0.8897], ["Mg", 0.1949, 0.3275, 0.1428], ["Mg", 0.8987, 0.6844, 0.6816], ["N", 0.1381, 0.9509, 0.9855], ["O", 0.8211, 0.0157, 0.6165], ["N", 0.9061, 0.5006, 0.6821], ["Mg", 0.108, 0.1334, 0.9508], ["Mg", 0.436, 0.1541, 0.555], ["Mg", 0.1476, 0.9013, 0.3662], ["N", 0.8497, 0.8863, 0.0802], ["Mg", 0.3575, 0.18, 0.0749], ["N", 0.2562, 0.2473, 0.9551], ["Mg", 0.1064, 0.5329, 0.0842], ["Mg", 0.4671, 0.6026, 0.6664], ["Mg", 0.0089, 0.6717, 0.4159], ["O", 0.5374, 0.0292, 0.6181], ["Mg", 0.3374, 0.6593, 0.9896], ["Mg", 0.9527, 0.7507, 0.1629], ["O", 0.3456, 0.2872, 0.2037], ["Mg", 0.3219, 0.3592, 0.6205], ["Mg", 0.8991, 0.378, 0.5443], ["Mg", 0.0266, 0.9119, 0.8502], ["O", 0.4942, 0.3114, 0.5799], ["O", 0.0527, 0.3671, 0.0648]]}, "structure_after_r2scan": {"lattice_angstrom": [[11.759, 0.062, -0.143], [0.062, 11.247, -0.107], [-0.143, -0.107, 11.935]], "sites_fractional": [["O", 0.3209, 0.855, 0.6068], ["Mg", 0.771, 0.8134, 0.5156], ["O", 0.9784, 0.217, 0.5456], ["O", 0.0069, 0.9774, 0.4418], ["Mg", 0.3828, 0.466, 0.1929], ["O", 0.1721, 0.3918, 0.7001], ["Mg", 0.1966, 0.8729, 0.1333], ["Mg", 0.0638, 0.1408, 0.3989], ["Mg", 0.8564, 0.3641, 0.7772], ["O", 0.2023, 0.6991, 0.0907], ["Mg", 0.3701, 0.9838, 0.3579], ["N", 0.6307, 0.9977, 0.8874], ["O", 0.5021, 0.8899, 0.4141], ["O", 0.6842, 0.4957, 0.1089], ["Mg", 0.0727, 0.5049, 0.615], ["O", 0.1815, 0.6297, 0.6334], ["Mg", 0.6526, 0.2038, 0.8693], ["Mg", 0.7923, 0.2676, 0.3404], ["Mg", 0.6688, 0.4396, 0.2663], ["O", 0.0556, 0.8899, 0.2215], ["Mg", 0.708, 0.5103, 0.9405], ["O", 0.4877, 0.2132, 0.8031], ["Mg", 0.6801, 0.1266, 0.6119], ["Mg", 0.4092, 0.4953, 0.4165], ["Mg", 0.1273, 0.7598, 0.7222], ["O", 0.7498, 0.2272, 0.7333], ["Mg", 0.3181, 0.9333, 0.9588], ["O", 0.8587, 0.435, 0.9316], ["Mg", 0.8934, 0.1268, 0.7399], ["O", 0.3092, 0.8599, 0.2546], ["O", 0.7606, 0.8941, 0.3582], ["N", 0.7562, 0.4143, 0.4378], ["Mg", 0.7055, 0.8755, 0.1733], ["Mg", 0.979, 0.2534, 0.2049], ["O", 0.0096, 0.1526, 0.0701], ["Mg", 0.4889, 0.8574, 0.5764], ["Mg", 0.5757, 0.822, 0.9089], ["Mg", 0.2559, 0.6767, 0.2577], ["Mg", 0.7599, 0.1251, 0.1759], ["Mg", 0.6011, 0.3134, 0.4536], ["Mg", 0.9281, 0.2742, 0.9803], ["Mg", 0.0008, 0.9857, 0.0907], ["O", 0.6029, 0.7471, 0.2128], ["Mg", 0.4495, 0.8611, 0.1579], ["Mg", 0.6595, 0.6716, 0.7595], ["Mg", 0.861, 0.0926, 0.4703], ["O", 0.3889, 0.0194, 0.0871], ["Mg", 0.327, 0.1781, 0.8098], ["O", 0.2064, 0.4955, 0.2184], ["O", 0.1398, 0.5277, 0.9086], ["N", 0.8986, 0.6546, 0.2871], ["Mg", 0.9777, 0.9179, 0.5855], ["Mg", 0.8503, 0.7539, 0.9576], ["O", 0.2774, 0.1717, 0.6444], ["O", 0.8764, 0.994, 0.8389], ["Mg", 0.5028, 0.2384, 0.2426], ["O", 0.347, 0.9922, 0.8056], ["Mg", 0.9722, 0.5573, 0.8716], ["Mg", 0.3642, 0.8155, 0.7684], ["Mg", 0.6574, 0.3208, 0.0674], ["Mg", 0.7501, 0.9266, 0.7515], ["Mg", 0.9121, 0.9491, 0.3024], ["O", 0.936, 0.7574, 0.5456], ["Mg", 0.5458, 0.0586, 0.0405], ["O", 0.6961, 0.1565, 0.4538], ["O", 0.2862, 0.383, 0.4543], ["O", 0.4052, 0.6094, 0.2885], ["O", 0.1212, 0.2694, 0.2997], ["Mg", 0.2877, 0.2262, 0.3542], ["O", 0.6675, 0.6839, 0.4534], ["Mg", 0.6172, 0.0134, 0.3672], ["O", 0.5162, 0.3997, 0.3272], ["Mg", 0.098, 0.2397, 0.6682], ["Mg", 0.2429, 0.5462, 0.7734], ["O", 0.5106, 0.2339, 0.0557], ["N", 0.6903, 0.6861, 0.9265], ["N", 0.0085, 0.2352, 0.8215], ["Mg", 0.7428, 0.7139, 0.3155], ["O", 0.4262, 0.5138, 0.0399], ["Mg", 0.1176, 0.7324, 0.9469], ["O", 0.3933, 0.47, 0.7423], ["Mg", 0.8885, 0.494, 0.3487], ["O", 0.5131, 0.7615, 0.7294], ["O", 0.6215, 0.5252, 0.6781], ["N", 0.4423, 0.7934, 0.0011], ["O", 0.9658, 0.6379, 0.04], ["O", 0.2249, 0.0615, 0.3991], ["N", 0.8927, 0.1293, 0.2981], ["Mg", 0.4489, 0.3648, 0.9443], ["O", 0.6138, 0.377, 0.8987], ["Mg", 0.2442, 0.9983, 0.6564], ["O", 0.865, 0.3808, 0.2301], ["Mg", 0.5138, 0.7161, 0.3707], ["N", 0.9865, 0.7389, 0.826], ["Mg", 0.5475, 0.3734, 0.7307], ["Mg", 0.883, 0.4946, 0.1084], ["Mg", 0.5688, 0.6401, 0.0742], ["O", 0.7639, 0.1882, 0.0132], ["O", 0.0975, 0.9352, 0.6972], ["O", 0.2542, 0.719, 0.8402], ["Mg", 0.5056, 0.0397, 0.7785], ["O", 0.4516, 0.1402, 0.3785], ["O", 0.6189, 0.0199, 0.1885], ["O", 0.425, 0.6392, 0.5133], ["O", 0.75, 0.7749, 0.6748], ["O", 0.6677, 0.2636, 0.2275], ["Mg", 0.2718, 0.7097, 0.5236], ["Mg", 0.1503, 0.4307, 0.3644], ["Mg", 0.7068, 0.5458, 0.5432], ["O", 0.0216, 0.4888, 0.4545], ["Mg", 0.7867, 0.0155, 0.9682], ["O", 0.1677, 0.7294, 0.3953], ["Mg", 0.1369, 0.3569, 0.8721], ["Mg", 0.1806, 0.3279, 0.1494], ["Mg", 0.895, 0.6827, 0.6862], ["N", 0.1358, 0.9379, 0.9803], ["O", 0.8221, 0.009, 0.6127], ["N", 0.911, 0.498, 0.682], ["Mg", 0.1181, 0.1298, 0.949], ["Mg", 0.4371, 0.1486, 0.5506], ["Mg", 0.1473, 0.9035, 0.3652], ["N", 0.8488, 0.8949, 0.0875], ["Mg", 0.352, 0.1833, 0.07], ["N", 0.2545, 0.2491, 0.9484], ["Mg", 0.1143, 0.543, 0.0796], ["Mg", 0.4707, 0.5968, 0.6624], ["Mg", 0.0118, 0.6768, 0.4215], ["O", 0.5426, 0.0261, 0.6212], ["Mg", 0.3376, 0.6565, 0.99], ["Mg", 0.9556, 0.7522, 0.1663], ["O", 0.3372, 0.2832, 0.2034], ["Mg", 0.3204, 0.3577, 0.6184], ["Mg", 0.8978, 0.38, 0.5427], ["Mg", 0.0214, 0.9188, 0.8443], ["O", 0.4979, 0.3068, 0.579], ["O", 0.0355, 0.3865, 0.081]]}, "run_times": ["r²SCAN and HSE06 on the channel's crystal in our DFT code (4 atoms): 11 s on 16 vCPUs (Intel Xeon).", "melt, quench and vibrations of the glass with PET-MAD, 6 runs (136 atoms): 2,658 to 3,147 s each on 4 vCPUs (AMD EPYC).", "r²SCAN relaxation of the glass in our DFT code, 6 runs (136 atoms): 67 to 724 s each on 16 vCPUs (AMD EPYC, Intel Xeon).", "levels of the glass in our DFT code, once with HSE06 and twice with dielectric-dependent PBE0, 6 runs (136 atoms): 313 to 885 s each on 16 vCPUs (AMD EPYC, Intel Xeon).", "melt and quench of the insulator on the channel with PET-MAD, 10 runs (321 atoms): 1,213 to 1,875 s each on 16 vCPUs (AMD EPYC).", "r²SCAN relaxation of the stack in our DFT code, 10 runs (411 atoms): 348 to 1,313 s each on 16 vCPUs (AMD EPYC, Intel Xeon)."]}